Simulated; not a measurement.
{"property": "capture of carriers at a defect's level", "host": "4H-SiC", "formula": "SiC", "space_group": "P6_3mc", "defect": "Cl on a site of C next to Sc on a site of Si", "symbol": "Cl_C–Sc_Si", "level": "(0/-1)", "lies_on": "the quasi-cubic site of C and the quasi-cubic site of Si", "method": "Every value is calculated by DFT, and not measured, in our plane-wave PAW DFT code. Each is under its method's name: the screened hybrid HSE06; DD-r²SCAN, which is r²SCAN with a share of 1/ε∞ = 0.151 of unscreened exact exchange; the middle-range hybrid HISS; or plain r²SCAN, whose gap is too narrow. The cell has 160 sites, on r²SCAN's lattice, with a shifted 2×2×2 k-mesh and smooth cutoffs centred on 390 eV (HSE06, DD-r²SCAN, HISS and r²SCAN). Each charge's start came from a search of many sites, shapes and spins in r²SCAN and HSE06, on an earlier build. HSE06 relaxed those starts. To find two states that a downhill path joins, one charge's structure is then given the other charge and relaxed. Each method relaxed both states at those spins, and followed each along the line through the minima, with closed shells kept unpolarised. Lower electronic states were searched for at both minima's structures, and not at the other points. The points take a looser SCF tolerance than the default, which moved a test's energy by under 0.2 meV. Where the carrier leaves its orbital on the defect, the difference of the two curves is extended as a straight line. Levels have Kumagai and Oba's correction (Phys. Rev. B 89, 195205), and count from that method's own band edges. The ions beyond the cell are added, as a second vibration that a point charge displaces, to the relaxation energies, Huang–Rhys factors, light, barriers and cross-sections. Cross-sections follow Alkauskas, Yan and Van de Walle (Phys. Rev. B 90, 075202), on each method's anharmonic curves. All take HSE06's electron–phonon coupling with the bands within 26 meV of the edge, uncorrected for the cell's charge, and a point charge's Sommerfeld factor at HSE06's harmonic mean mass. That analysis is by our own code. There is no spin–orbit coupling, dispersion term, vibrational entropy or narrowing of the gap by vibrations.", "lab_check": {"result": "This kind missed most of the marks that were set before it was compared with measurements. Only its levels passed. The figures are HSE06's, mostly for Si, Ge and GaN, and no gate oxide or silicon nitride was checked.", "levels": "Passed in HSE06 and DD-r²SCAN, and missed in the other two. 55 of 57 were found, and missed by 0.13 eV on average (10% of the gap), and by up to 0.67. DD-r²SCAN's missed by 0.13, HISS's by 0.18 and r²SCAN's by 0.28. Differences within a host missed by 0.14 eV, which is 90% of their mean size, though those over 0.2 eV had the right sign in 93% of pairs. The only three in oxides (Ga₂O₃ and ZnO) were all about 0.4 eV too shallow (34 to 71% of their depth). HSE06's gaps of GaN and AlN are 8% too narrow, and the other hybrids' 5 to 16% too wide. Oxides' gaps may be further off.", "relaxation_energies": "Missed. 20 were too large by 0.17 eV on average (53% of the measured mean), as an offset and not a factor, and the other hybrids' were larger still. In GaN about 0.07 eV of that comes from how the measured ones are defined. Changes within a host were good to 28%, and those over 0.1 eV had the right sign in 96% of pairs. Ten phonon energies were 37% too low, largely as they leave out the ions beyond the cell.", "light": "Missed. All 16 energies were too low, by 0.45 eV on average (17%; DD-r²SCAN's missed by 12% and HISS's by 11%) and by up to 1.3 in ZnO, though changes over 0.2 eV within a host all had the right sign. Ten widths in GaN were within 11% on average, but their order was unreliable.", "cross_sections": "Missed badly. 30 of 44 got a value. The 16 that release under three times their relaxation energy were off by a median factor of 10, and by up to 10⁵. The other 14 were off by a median factor of about 6,000, and by up to 10¹⁰ or more, nearly all too low, as were all 7 at attractive centres.", "barriers": "Missed. The cross-sections' own had a value for only 11, which missed by 0.02 eV on average, or as much as their size. Of the 16 classical barriers on the curves, 8 were under 0.1 eV, and the rest were 0.12 to 2.3 eV. So a high barrier or a small cross-section here doesn't show that the real capture is slow."}, "known_error": "A random sample, of 69 levels of 25 defects, was repeated in HSE06 in a cell about twice as large, at one k-point. In gaps over 2 eV the levels moved by 0.3% of the gap on average, the relaxation energies by 1.5% of their mean and the barriers by 5% of theirs. In narrower gaps those were 1.3%, 7% and 27%, the last mostly in a few cases. Cross-sections typically moved under twofold, but at worst by over 10⁵ (in Ge). By the later, fuller set of those repeats, about one in nine distances between the minima, and one in seven Huang–Rhys factors, moved by 10% or more. Searching 26 crossings in all coordinates changed their barriers by about 20% of their mean, and lowered 5 by over 0.1 eV. In a small cell, VASP's HSE06 repeated 172 sums of the two relaxation energies to 0.3% of their mean in the wider gaps, and to 0.5% in the narrower. In one more it ended in another electronic state, and was 55% higher. A barrier that rests on an extended curve is rough. Searching 61 defects again, with three times the random moves, found a lower state at 7 of their 183 stable charges (4%).", "definitions": "Q is the mass-weighted distance along the straight line from the higher charge's minimum (x = 0) to the lower's (x = 1). A charge's relaxation energy is its energy at the other's structure above its own minimum. Its phonon energy is from the cell's curvature along Q about that minimum, and its Huang–Rhys factor counts the phonons in its relaxation. A barrier on the curves is the least classical energy at which the two states meet, with the carrier at its band's edge. Tunnelling or a crossing off the line can make a real activation energy far lower, and a repulsive centre's field adds to it. Marcus's is (released − λ)²/4λ, for the mean relaxation energy λ, where the two are within twofold. A capture is inverted if it releases more than the final charge's relaxation energy. Light's energies are vertical ones, between the level and that band's edge. They're given where they lie in the gap and both charges keep the carrier on the defect, and don't show that it glows. A width is at half height, for a Gaussian. It takes one vibration along the line for all those in the cell, and so is narrower than they would give wherever soft and stiff ones both take part. A cross-section is for direct capture by many phonons alone, into one final structure, and is the coefficient over √(3kT/m), with the density-of-states mass. It leaves out capture through excited or hydrogen-like states, other vibrations, Auger capture and light, so a real one can be far larger. The carrier is taken to be in its band, though many oxides trap holes by themselves. A host's atom between the sites, with an empty site beside it, has sometimes just swung aside by about 1 Å, with its bonds whole. A small v is a vacancy.", "notes_with_values_in_HSE06_unless_they_name_another_method": ["Some of these results are doubtful; see the notes after them."], "band_gap_eV": {"HSE06": 3.14, "DD-r²SCAN": 3.5, "HISS": 3.68, "r²SCAN": 2.61}, "level_above_valence_band_eV": {"HSE06": 3.08, "DD-r²SCAN": 3.17, "HISS": 3.43, "r²SCAN": 2.62}, "distance_between_the_minima_u½Å": {"HSE06": 1.63, "DD-r²SCAN": 1.69, "HISS": 1.73, "r²SCAN": 1.6}, "longest_move_of_an_atom_Å": {"HSE06": 0.27, "DD-r²SCAN": 0.28, "HISS": 0.29, "r²SCAN": 0.27}, "part_of_each_relaxation_energy_from_ions_beyond_the_cell_eV": 0.09, "states": [{"charge": 0, "net_spin_μB": 0, "structure_in_HSE06": "One Cl lies on a 4-fold site of C, with 3 Si at 2.22 to 2.66 Å and 1 Sc at 2.48 Å. One Sc lies 0.64 Å from a 4-fold site of Si, with 4 C at 2.06 to 2.39 Å and 1 Cl at 2.48 Å. Those two atoms are 2.48 Å apart. Of the host's other atoms, these have drawn together: Si–Si from 3.08 to 2.44 Å and Si–Si from 3.08 to 2.42 Å.", "relaxation_energy_eV": {"HSE06": 0.63, "DD-r²SCAN": 0.72, "HISS": 0.79, "r²SCAN": 0.56}, "phonon_energy_meV": {"HSE06": 47, "DD-r²SCAN": 49, "HISS": 50, "r²SCAN": 46}, "Huang_Rhys_factor": {"HSE06": 12.0, "DD-r²SCAN": 14.0, "HISS": 15.0, "r²SCAN": 11.0}}, {"charge": -1, "net_spin_μB": 1, "structure_in_HSE06": "One Cl lies on a 4-fold site of C, with 3 Si at 2.16 to 2.66 Å and 1 Sc at 2.44 Å. One Sc lies 0.57 Å from a 4-fold site of Si, with 4 C at 2.06 to 2.46 Å and 1 Cl at 2.44 Å. Those two atoms are 2.44 Å apart. Of the host's other atoms, these have drawn together: Si–Si from 3.08 to 2.43 Å and Si–Si from 3.08 to 2.42 Å.", "relaxation_is_a_rough_one_from_an_extended_curve_in": "HSE06, HISS and r²SCAN", "relaxation_energy_eV": {"HSE06": 0.47, "DD-r²SCAN": 0.55, "HISS": 0.63, "r²SCAN": 0.5}, "phonon_energy_meV": {"HSE06": 40, "DD-r²SCAN": 43, "HISS": 44, "r²SCAN": 40}, "Huang_Rhys_factor": {"HSE06": 10.0, "DD-r²SCAN": 11.0, "HISS": 13.0, "r²SCAN": 11.0}}], "electron_capture": {"reaction": "Cl_C–Sc_Si(0) + e⁻ → Cl_C–Sc_Si(-1)", "centre": "neutral", "energy_released_eV": {"HSE06": 0.06, "DD-r²SCAN": 0.34, "HISS": 0.25, "r²SCAN": -0.01}, "barrier_rests_on_an_extended_curve_in": "DD-r²SCAN and r²SCAN", "barrier_on_the_curves_eV": {"DD-r²SCAN": 0.04, "HISS": 0.08}, "Marcus's_barrier_eV": {"HSE06": 0.11, "DD-r²SCAN": 0.03, "HISS": 0.08, "r²SCAN": 0.14}, "absorbed_light_that_frees_the_carrier_eV": {"HSE06": 0.69, "DD-r²SCAN": 1.05, "HISS": 1.04, "r²SCAN": 0.54}, "direct_multiphonon_cross_section_at_300_K_cm²": {"HSE06": 1.1e-16, "DD-r²SCAN": 3.4e-15, "HISS": 7.6e-16, "r²SCAN": 2.5e-17}, "its_range_among_the_hybrids_in_decades": 1.5, "in_HSE06": {"coupling_eV_per_u½Å": 0.05, "coupling_taken_at": "Cl_C–Sc_Si(-1)", "Sommerfeld_factor_at_300_K": 1.0, "coefficient_at_300_K_cm³_per_s": 2.1e-09, "cross_section_cm²": {"150 K": 2.2e-17, "450 K": 2.3e-16}, "its_activation_energy_near_300_K_eV": 0.06}}, "hole_capture": {"reaction": "Cl_C–Sc_Si(-1) + h⁺ → Cl_C–Sc_Si(0)", "centre": "attractive", "energy_released_eV": {"HSE06": 3.08, "DD-r²SCAN": 3.17, "HISS": 3.43, "r²SCAN": 2.62}, "barrier_rests_on_an_extended_curve_in": "HSE06 and r²SCAN", "barrier_on_the_curves_eV": {"HSE06": "over 2.5", "DD-r²SCAN": "not found, as the level stops moving", "HISS": "not found, as the level stops moving", "r²SCAN": "over 2.5"}, "Marcus's_barrier_eV": {"HSE06": "over 2.5", "DD-r²SCAN": "over 2.5", "HISS": "over 2.5", "r²SCAN": 2.08}, "emitted_light_eV": {"HSE06": 2.45, "DD-r²SCAN": 2.45, "HISS": 2.64, "r²SCAN": 2.06}, "its_width_at_0_K_eV": {"HSE06": 0.39, "DD-r²SCAN": 0.4, "HISS": 0.44, "r²SCAN": 0.35}, "doubts_on_the_cross_section": "In HSE06 the capture releases over three times its relaxation energy, where one vibration gives far too little, and other routes usually take over. The coupling along the line is very weak, as it is where symmetry forbids it, so other vibrations, or a band just past the edge, may carry the capture. An attractive centre often captures much faster through its hydrogen-like states.", "direct_multiphonon_cross_section_at_300_K_cm²": {"HSE06": "under 1e-24", "r²SCAN": "under 1e-24"}, "in_HSE06": {"coupling_eV_per_u½Å": 0.0029, "coupling_taken_at": "Cl_C–Sc_Si(-1)", "Sommerfeld_factor_at_300_K": 13.0}}, "agreement_between_methods": {"the_level_lies": {"in the gap's upper half": "HSE06, DD-r²SCAN and HISS", "outside the gap": "r²SCAN"}, "the_lower_barrier_on_the_curves_is": {"the electron's": "HSE06 and r²SCAN"}, "the_electron's_capture_is": {"not inverted": "HSE06, DD-r²SCAN, HISS and r²SCAN"}, "the_hole's_capture_is": {"inverted": "HSE06, DD-r²SCAN, HISS and r²SCAN"}, "range_of_λ_among_the_hybrids_as_percent_of_its_mean": 25}, "atoms_in_HSE06": {"orbital_that_takes_the_carrier": "By Löwdin's projections at x = 0.5 and one k-point, which can make like atoms differ, it has 33% on Si1 (mostly p), and 21% on the half of the atoms that is furthest from the defect.", "bonds_and_near_distances_that_change_most_Å_from_0_to_-1": ["Si1–Cl1 2.221 → 2.497", "Si1–Si4 2.859 → 2.610", "Si3–Si1 2.861 → 2.618", "C4–Sc1 2.389 → 2.463", "Si2–Cl1 2.229 → 2.157", "Cl1–Sc1 2.479 → 2.437"], "columns": "atom | place at x = 0, in Å from the defect's middle | move to x = 1, in Å | moments at x = 0 and 1, in μB | Bader charges likewise", "nearest_atoms": ["Cl1 | 0.00 0.00 1.24 | 0.00 0.02 0.02 | 0.00 0.03 | -0.87 -0.84", "Sc1 | 0.00 0.00 -1.24 | 0.01 0.00 0.07 | 0.00 0.00 | 1.76 1.77", "C1 | -0.01 -2.05 -1.31 | 0.00 0.00 -0.01 | 0.00 0.00 | -2.75 -2.76", "C2 | 1.79 1.04 -1.31 | 0.01 0.00 -0.01 | 0.00 0.00 | -2.75 -2.77", "C3 | -1.79 1.02 -1.30 | 0.01 0.00 -0.01 | 0.00 0.00 | -2.75 -2.76", "Si1 | -1.81 -1.04 2.00 | -0.23 -0.13 0.08 | 0.00 0.28 | 2.83 2.42", "Si2 | -0.01 2.09 2.00 | 0.00 -0.04 -0.02 | 0.00 0.00 | 2.83 2.86", "C4 | 0.00 0.00 -3.63 | 0.00 0.00 -0.01 | 0.00 0.00 | -2.77 -2.79", "C5 | -1.57 -2.70 1.28 | 0.02 -0.03 -0.03 | 0.00 0.04 | -2.87 -2.93", "Si3 | -3.11 -3.59 1.91 | 0.00 0.03 0.00 | 0.00 0.08 | 2.85 2.83", "Si4 | -4.67 -0.90 1.92 | 0.04 -0.01 0.00 | 0.00 0.08 | 2.85 2.82"]}, "curves_in_HSE06": {"columns": "x | Q in u½Å | the cell's energy in eV above its own minimum, of Cl_C–Sc_Si(0) | of Cl_C–Sc_Si(-1). Brackets mark a point that the curve leaves out, as one charge's electrons are changing their state there or before it, and a dash one that wasn't obtained.", "points": ["-1.57 | -2.56 | 2.654 | –", "-1.22 | -1.99 | 1.444 | (1.703)", "-0.86 | -1.40 | 0.638 | (0.952)", "-0.47 | -0.76 | 0.171 | (0.508)", "0.00 | 0.00 | 0.000 | (0.309)", "0.25 | 0.41 | 0.041 | 0.222", "0.50 | 0.82 | 0.155 | 0.111", "0.75 | 1.22 | 0.328 | 0.030", "1.00 | 1.63 | 0.544 | 0.000", "1.55 | 2.53 | 1.127 | 0.177", "1.99 | 3.25 | 1.732 | 0.607", "2.56 | 4.17 | (2.811) | 1.294", "3.19 | 5.20 | – | 2.876"]}, "host_crystal": {"primitive_cell_Å": ["3.0779 0.0000 0.0000", "-1.5390 2.6655 0.0000", "0.0000 0.0000 10.0772"], "supercell_matrix": [[0, 4, 0], [2, -1, -1], [-5, -2, 0]], "nearest_image_Å": 12.3, "means_over_directions_in_r²SCAN": {"optical_permittivity": 6.64, "static_permittivity": 10.0, "mean_longitudinal_optical_phonon_meV": 121}, "masses_of_one_band_and_valley_in_HSE06": {"electron": {"density_of_states": 0.35, "harmonic_mean": 0.34}, "hole": {"density_of_states": 1.6, "harmonic_mean": 0.68}}}, "notes_on_the_results": {"notes_with_values_in_HSE06_unless_they_name_another_method": ["At the other charge's structure Cl_C–Sc_Si(0) has a lower electronic state than the one whose values are given: by 0.10 eV in HSE06 (net spin 0 μB), 0.22 eV in DD-r²SCAN (net spin 0 μB), 0.18 eV in HISS (net spin 0 μB) and 0.14 eV in r²SCAN (net spin 0 μB).", "This Cl_C–Sc_Si(-1) lies 0.13 eV above the lowest that was found at that charge, which lies on the hexagonal site of C and the quasi-cubic site of Si. The level between the two charges' lowest states, which needs a change of site, is at 2.95 eV from the valence band's edge.", "In DD-r²SCAN and HISS the level stops moving along the line before it reaches the valence band. An excited state, which an extended curve may follow, or other motions could still take it there, so this doesn't show that holes are captured slowly.", "In DD-r²SCAN the carrier changes its orbital on the defect between the minima. The curves keep to one orbital, so barriers beyond that change are less sure.", "In r²SCAN the level lies outside the gap, so one of the two charges would give up its carrier to a band.", "In r²SCAN the curves leave out one or more points at or between the minima, from where the energy or slope breaks from their trend, so barriers beyond that are less sure."]}, "run_times": ["HSE06 relaxation and search for lower electronic states in our DFT code, 4 runs (160 atoms): 24 to 30 s each on one H100.", "HSE06 in our DFT code: both charges' relaxations, the points of both curves, and the searches for lower electronic states (160 atoms): 220 s on one H100.", "HSE06 relaxation of the perfect supercell, and band edges in the primitive cell, in our DFT code (160 atoms): 12 s on one H200.", "HSE06 electron–phonon couplings with the band edges in our DFT code (160 atoms): 79 s on one H100.", "DD-r²SCAN in our DFT code: both charges' relaxations, the points of both curves, and the searches for lower electronic states (160 atoms): 253 s on one H100.", "DD-r²SCAN relaxation of the perfect supercell, and band edges in the primitive cell, in our DFT code (160 atoms): 15 s on one H100.", "HISS in our DFT code: both charges' relaxations, the points of both curves, and the searches for lower electronic states (160 atoms): 287 s on one H100.", "HISS relaxation of the perfect supercell, and band edges in the primitive cell, in our DFT code (160 atoms): 33 s on one H200.", "r²SCAN in our DFT code: both charges' relaxations, the points of both curves, and the searches for lower electronic states (160 atoms): 843 s on 32 vCPUs (Intel Xeon 6975P-C).", "r²SCAN relaxation of the perfect supercell, and band edges in the primitive cell, in our DFT code (160 atoms): 17 s on 32 vCPUs (AMD EPYC)."]}